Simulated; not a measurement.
{"formula": "Ca2Pt4Sn3Sb", "space_group": "P-4m2", "property": "Mössbauer parameters", "of": {"nucleus": "121Sb"}, "method": {"name": "r²SCAN", "program": "dft", "known_error": "In our tests its isomer shifts missed 16 measured ones by 0.5 mm/s on average, and its quadrupole couplings missed 83 measured ones of various elements, three of them Sb's, by 10% in the median."}, "notes": ["The parameters are for atoms at rest. Velocities are for the γ ray of 37.13 keV. The coupling is eQVzz, for the ground level's tabulated quadrupole moment Q of −543 mb (Stone, IAEA, INDC(NDS)-0833, 2021).", "The isomer shift is against InSb, from the density at the nucleus by a straight line that is fitted to the measured shifts of 16 sites. In our tests that line put InSb itself at +0.47 mm/s, and not at zero. How well it ranks similar crystals hasn't been tested.", "Spin–orbit coupling is left out, which can move the gradients at and beside Pt, Sn and Sb. In our tests it moved some heavy elements' by next to nothing, and Bi's in Bi₂Se₃ by over half."], "values": {"sites": {"Sb": {"isomer_shift_mm_per_s": 0.64, "quadrupole_coupling_mm_per_s": 5.49, "Vzz_1e21_V_per_m2": -12.5, "asymmetry": 0, "Vzz_axis": "along c"}}}, "structure": {"cell": {"a": 4.63, "c": 10.524}, "sites": [["Ca", "2g", 0, 0.5, 0.2385], ["Pt", "1a", 0, 0, 0], ["Pt", "1b", 0.5, 0.5, 0], ["Pt", "2g", 0, 0.5, 0.6274], ["Sn", "1c", 0.5, 0.5, 0.5], ["Sn", "2g", 0, 0.5, 0.8753], ["Sb", "1d", 0, 0, 0.5]], "relaxed_in": "r²SCAN", "starting_structure": "a calculated one from the Alexandria database"}, "ground_state": {"method": "r²SCAN", "program": "dft", "energy_above_hull_meV_per_atom": 98, "magnetic_order": "none"}, "notes_on_the_results": {"notes": ["By Löwdin's projections, Sb's valence shell holds 1.62 s and 3.41 p electrons, of which the p orbital along the axis of Vzz holds 1.27 electrons, and the two across it 1.07 each on average. These counts move charge from anions to cations, so they compare only between sites with like neighbours, and to about 0.03 electron. In our tests such counts followed large changes of a gradient, but not always those of about 10%. In a few test crystals an s electron was worth about −19 mm/s of shift, and a p electron +1."]}, "run_times": {"this_property": ["r²SCAN single point with electric field gradients (10 atoms, 1,800 k-points): 26 s on 16 vCPUs (AMD EPYC).", "r²SCAN single point with electric field gradients (10 atoms, 784 k-points): 45 s on 4 vCPUs (Intel Xeon).", "r²SCAN single point (10 atoms, 384 k-points): 50 s on 4 vCPUs (Intel Xeon).", "Together these used 13 vCPU-minutes."]}}